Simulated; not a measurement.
{"formula": "BaAu3", "space_group": "R-3m", "property": "Mössbauer parameters", "of": {"nucleus": "197Au"}, "method": {"name": "r²SCAN", "program": "dft", "known_error": "Those of linear gold(I) were 11 to 38% too small, and those of square-planar gold(III) up to 1.9 mm/s off, most of all where the measured one is near zero."}, "notes": ["Spin–orbit coupling is left out, which can move the gradients at and beside Au. In our tests it moved some heavy elements' by next to nothing, and Bi's in Bi₂Se₃ by over half.", "The line was fitted to shifts from −1.47 to +2.45 mm/s, so one outside that range may be further off."], "values": {"sites": {"Au1": {"isomer_shift_mm_per_s": null, "quadrupole_splitting_mm_per_s": 2.67, "Vzz_1e21_V_per_m2": 25.2, "asymmetry": 0, "Vzz_axis": "along c"}, "Au2": {"isomer_shift_mm_per_s": null, "quadrupole_splitting_mm_per_s": 2.69, "Vzz_1e21_V_per_m2": 25.4, "asymmetry": 0, "Vzz_axis": "along c"}}}, "structure": {"cell": {"a": 4.739, "c": 16.215}, "sites": [["Ba", "3a", 0, 0, 0], ["Au", "3b", 0, 0, 0.5], ["Au", "6c", 0, 0, 0.2053]], "relaxed_in": "r²SCAN", "starting_structure": "a calculated one from the Alexandria database"}, "ground_state": {"method": "r²SCAN", "program": "dft", "energy_above_hull_meV_per_atom": 47, "magnetic_order": "none"}, "notes_on_the_results": {"notes": ["The parameters are for atoms at rest. Velocities are for the γ ray of 77.3 keV. The splitting has the sign of eQVzz, for the ground level's tabulated quadrupole moment Q of +547 mb (Stone, IAEA, INDC(NDS)-0833, 2021). A site's number counts its element's sites in the structure's order.", "At Au1 the isomer shift comes out as +1.86 mm/s.", "At Au2 the isomer shift comes out as +4.18 mm/s.", "By Löwdin's projections in the DFT code, Au1's d orbitals hold 9.77 electrons, and dxy + dx²−y² − (dxz + dyz)/2 − dz² is −0.02, with z along the axis of Vzz; Au2's d orbitals hold 9.74 electrons, and dxy + dx²−y² − (dxz + dyz)/2 − dz² is −0.02, with z along the axis of Vzz. These counts move charge from anions to cations, so they compare only between sites with like neighbours, and to about 0.03 electron. A positive imbalance makes Vzz more positive, but uneven p orbitals, which aren't counted, often outweigh it.", "The isomer shift is against a source in Pt, from the density at the nucleus by a straight line that is fitted to the measured shifts of 12 sites. It misses those by nearly a fifth of their range, so the shift isn't given as a value.", "The remaining notes are on the crystal's structure and ground state.", "Another structure of this formula, one from Alexandria in space group Pnma, lies 18 meV per atom below the crystal."]}, "run_times": {"this_property": ["r²SCAN single point with electric field gradients (4 atoms, 12,348 k-points): 2.6 min on 4 vCPUs (Intel Xeon).", "r²SCAN single point with electric field gradients on a coarser k-mesh as a check (4 atoms, 4,500 k-points): 74 s on 4 vCPUs (Intel Xeon).", "r²SCAN single point (4 atoms, 1,960 k-points): 30 s on 4 vCPUs (Intel Xeon).", "Together these used 17 vCPU-minutes."]}}